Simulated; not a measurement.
{"formula": "La2YAu", "space_group": "Imm2", "property": "Mössbauer parameters", "of": {"nucleus": "197Au"}, "method": {"name": "r²SCAN", "program": "dft", "known_error": "Those of linear gold(I) were 11 to 38% too small, and those of square-planar gold(III) up to 1.9 mm/s off, most of all where the measured one is near zero."}, "notes": ["Spin–orbit coupling is left out, which can move the gradients at and beside Au. In our tests it moved some heavy elements' by next to nothing, and Bi's in Bi₂Se₃ by over half.", "The line was fitted to shifts from −1.47 to +2.45 mm/s, so one outside that range may be further off."], "values": {"sites": {"Au": {"isomer_shift_mm_per_s": null, "quadrupole_splitting_mm_per_s": -1.54, "Vzz_1e21_V_per_m2": -14.3, "asymmetry": 0.29, "Vzz_axis": "along b"}}}, "structure": {"cell": {"a": 3.82, "b": 5.564, "c": 11.737}, "sites": [["La", "2a", 0, 0, 0], ["La", "2b", 0, 0.5, 0.2032], ["Y", "2a", 0, 0, 0.409], ["Au", "2b", 0, 0.5, 0.7193]], "relaxed_in": "r²SCAN", "starting_structure": "a calculated one from the Alexandria database"}, "ground_state": {"method": "r²SCAN", "program": "dft", "energy_above_hull_meV_per_atom": 101, "magnetic_order": null}, "notes_on_the_results": {"notes": ["The parameters are for atoms at rest. Velocities are for the γ ray of 77.3 keV. The splitting has the sign of eQVzz, for the ground level's tabulated quadrupole moment Q of +547 mb (Stone, IAEA, INDC(NDS)-0833, 2021).", "At Au the isomer shift comes out as +6.79 mm/s.", "By Löwdin's projections in the DFT code, Au's d orbitals hold 9.57 electrons, and dxy + dx²−y² − (dxz + dyz)/2 − dz² is −0.01, with z along the axis of Vzz. These counts move charge from anions to cations, so they compare only between sites with like neighbours, and to about 0.03 electron. A positive imbalance makes Vzz more positive, but uneven p orbitals, which aren't counted, often outweigh it.", "The isomer shift is against a source in Pt, from the density at the nucleus by a straight line that is fitted to the measured shifts of 12 sites. It misses those by nearly a fifth of their range, so the shift isn't given as a value.", "The remaining notes are on the crystal's structure and ground state.", "The crystal's relaxation began in space group Cm with 4 atoms in the primitive cell, and ended within 0.03 Å of the higher symmetry of space group Imm2."]}, "run_times": {"this_property": ["r²SCAN single point with electric field gradients (4 atoms, 8,232 k-points): 46 s on 16 vCPUs (Intel Xeon).", "r²SCAN single point with electric field gradients on a coarser k-mesh as a check (4 atoms, 3,087 k-points): 88 s on 4 vCPUs (Intel Xeon).", "r²SCAN single point (4 atoms, 1,728 k-points): 92 s on 4 vCPUs (Intel Xeon).", "Together these used 24 vCPU-minutes."]}}